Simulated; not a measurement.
{"formula": "C7H12AgNO3S", "space_group": "C2", "property": "refractive index and optical absorption", "method": {"name": "r²SCAN+rVV10 by independent particles, moved to HSE06's gap, without excitons, local fields, phonons or spin–orbit coupling", "program": "dft", "known_error": "In our tests on 54 crystals with direct gaps over 1.2 eV, it missed the refractive index measured below the gap by 3% on average, while Abbe numbers were about a quarter too high, and absorption near the edge was often only half the measured."}, "notes": ["Local fields would lower the index and the absorption most for light polarised perpendicular to its layers. In our tests on four layered semiconductors, that index less the one within the layers was 0.2 to 0.6 too high, so a large birefringence may be half the real one, and a small one many times too small or of the wrong sign.", "Coordinates of k are in the reciprocal axes of the conventional cell.", "The remaining notes are on the crystal's structure and ground state.", "r²SCAN+rVV10 puts Cu's and Ag's filled d levels too high, so such a compound's gap is typically 0.6 to 1.1 eV too narrow, and can close."], "caution": "The crystal's structure or ground state is in some doubt; see the notes after the results.", "structure": {"cell": {"a": 15.913, "b": 4.738, "c": 14.056, "beta": 110.78}, "sites": [["Ag", "4c", 0.0384, -0.012, 0.4252], ["C", "4c", 0.016, 0.5915, 0.7874], ["C", "4c", 0.1635, 0.5748, 0.3374], ["C", "4c", 0.1618, 0.8829, 0.0045], ["C", "4c", 0.1899, 0.88, 0.3296], ["C", "4c", 0.1516, 0.2214, 0.6425], ["C", "4c", 0.1966, 1.0017, 0.1107], ["C", "4c", 0.2691, 0.9013, 0.2915], ["O", "4c", 0.1147, 0.0555, 0.6848], ["O", "4c", 0.1306, 0.2613, 0.5481], ["O", "4c", 0.1854, 0.254, 0.127], ["N", "4c", 0.2408, 0.8219, 0.1852], ["H", "4c", 0.0026, 0.7982, 0.8127], ["H", "4c", 0.0026, 0.4258, 0.834], ["H", "4c", 0.1039, 1.0066, 0.9592], ["H", "4c", 0.0859, 0.5828, 0.7924], ["H", "4c", 0.1336, 0.9962, 0.2759], ["H", "4c", 0.1642, 0.4508, 0.272], ["H", "4c", 0.1441, 0.6604, 0.0042], ["H", "4c", 0.2076, 0.982, 0.4038], ["H", "4c", 0.2092, 0.4767, 0.4067], ["H", "4c", 0.2132, 0.9027, -0.0301], ["H", "4c", 0.2073, 0.6202, 0.7012], ["H", "4c", 0.2413, 0.6131, 0.1687], ["S", "4c", 0.0524, 0.5354, 0.3443]], "relaxed_in": "r²SCAN+rVV10", "starting_structure": "a measured one from the Crystallography Open Database"}, "values": {"refractive_index_at_long_wavelengths": 1.68, "electronic_permittivity": 2.82, "refractive_index_at_589_nm": 1.7, "refractive_index_at_589_nm_by_polarisation": {"at 6° from a": 1.67, "along b": 1.72, "nearly perpendicular to the ab plane": 1.73}, "birefringence_at_long_wavelengths": 0.056, "birefringence_at_589_nm": 0.06, "abbe_number": 39, "onset_of_direct_absorption_at_1_per_μm_eV": 4.64, "onset_above_band_gap_eV": 0.03, "onset_of_direct_absorption_at_10_per_μm_eV": 5.69, "direct_absorption_at_589_nm_per_μm": 0, "efficiency_of_an_ideal_solar_cell_0.5_μm_thick_by_direct_absorption_percent": 0.0}, "ground_state": {"method": "r²SCAN+rVV10", "program": "dft", "energy_above_hull_meV_per_atom": 154, "magnetic_order": "none"}, "notes_on_the_results": {"notes": ["Every transition is moved up by 1.07 eV, which makes the least direct gap 4.62 eV, as in HSE06. That is also its band gap, to within 0.02 eV.", "The transition across r²SCAN+rVV10's least direct gap, at the zone-boundary point k = (1, 0, 0), is weak: its Kane energy 2|p|²/m is 0.21 eV, as a mean over polarisations. The first transition at that point whose mean Kane energy is 1 eV or more lies 2.38 eV higher.", "Some polarisation reaches 1 per μm at 4.62 eV, and at 5.34 eV all of them do, a spread of 0.72 eV. The first polarisation lies at 26° from a and the last at 41° from a, 67° apart.", "Up to 12 eV, the mean ε₂, smoothed, has peaks of 2.3 at 7.1 eV, 2.4 at 9.8 eV and 2.5 at 10.9 eV.", "The onsets share the error of HSE06's gap. In our tests on crystals other than halides to which it gave 4 to 6 eV, HSE06 missed 14 measured band gaps by 0.4 eV on average, nearly always too narrow, and 28 edges of absorption by as much, either way.", "The remaining notes are on the crystal's structure and ground state.", "The crystal's relaxation moved far from the starting structure.", "Its volume ends 6% smaller and its cell's c ends 9% shorter than in the measured structure from which it began. The calculation leaves out thermal and zero-point expansion."]}, "run_times": {"this_property": ["HSE06 single point with band energies (50 atoms, 16 k-points, bands at 3 k-points): 54 s on 16 vCPUs (AMD EPYC).", "r²SCAN+rVV10 single point with independent-particle optics, 2 runs (50 atoms, 36 k-points): 36 s (1 k-point for the optics, 76 empty bands) and 5.3 min (121 empty bands) on 16 vCPUs (AMD EPYC).", "Together these used 1.8 vCPU-hours."]}}